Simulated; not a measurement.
{"material": "HfIr₃ on diamond(001)", "family": "contacts to diamond", "design": {"semiconductor": "diamond", "face": "(001)", "contact": "HfIr3", "termination": null}, "name": "HfIr₃ on diamond(001)", "semiconductor": "diamond", "semiconductor_face": "(001)", "contact": "HfIr3", "contact_structure": "relaxed from COD 1522740", "contact_space_group": "Pm-3m", "spin": "none, so any magnetic order is left out", "terminating_element": null, "segregated_element": null, "method": "Periodic cells of alternating semiconductor and contact, each with two interfaces and its own orientation of the contact, which takes the strain. The learned potential PET-MAD chose each cell's endings and arrangement. Our DFT code then relaxed all but the semiconductor's middle in r²SCAN (PAW, 480 eV). A barrier joins r²SCAN's Fermi level to the bulk's HSE06 band edges through the electrostatic potential in that middle, with spin–orbit coupling in the valence edge. It and the interface energy are means of the cell's two interfaces. The interface energy is against the bulk semiconductor and the strained contact, whose strain energy is the learned potential's, at the chemical potentials given, which are in the middle of any range that is left free, and against the pure element for any added atoms. That with no reservoir has each cell at the potentials that favour it least, of those that the two crystals allow. A relaxation has settled once its forces are under 0.12 eV/Å and the next step promises under 0.03 eV, or once they are under 0.35 eV/Å and two steps have gained under 0.03 eV.", "check_against_measurements": {"summary": "This method failed its comparison with measurements on such contacts. Against published hole barriers of 38 contacts on bare or terminated diamond, it was 0.62 eV off (root mean square), and 0.31 eV too high on average. The difference between two contacts or terminations was 0.66 eV off, which ties with the 0.67 eV of predicting none. Compounds and interface energies are unchecked. That comparison came before terminated faces were made to keep their order, and a rerun of most of those cases was no better. The calculated gap is 5.30 eV, against a measured 5.47 (as quoted by Baumann and Nemanich, Journal of Applied Physics 83, 2072, 1998). So these values are this method's, and aren't known to be a real contact's.", "properties": {}}, "notes": ["with one cell, the barrier is that of the arrangement found, and another search could give a different one", "every interface is clean and at 0 K; the search lets the outer 3 to 4 Å of each crystal mix, which for a reactive metal can take up most or all of the contact, as that may be only 11 Å thick", "the search is short and can miss the lowest arrangement, and the barriers have no image lowering or band bending", "the k-mesh is shifted to leave out the zone's centre, so states at a band's very edge aren't sampled; a negative barrier means that the Fermi level lies in the band, and its size is rough", "VASP supplied the band edges' small steps from the k-mesh to the true extrema, and the spin–orbit shift"], "electron_barrier_eV": 4.35, "hole_barrier_eV": 0.95, "hse06_band_gap_eV": 5.3, "interface_energy_J_per_m2": 4.04, "interface_energy_with_no_reservoir_J_per_m2": 4.61, "values_are": "means over the cells", "cells_without_a_result": 0, "barrier_standard_error_eV": 0.16, "barrier_standard_error_is": "from the difference between a cell's two interfaces", "chemical_potentials_against_the_elements_eV": {"C": 0.0, "Hf": -1.7, "Ir": -0.57}, "cells": [{"contact_face": "(100)", "contact_strains_percent": [1.0, 1.0], "area_angstrom2": 31.7, "formula": "C96Hf8Ir20", "electron_barrier_eV": 4.35, "hole_barrier_eV": 0.95, "interface_energy_J_per_m2": 4.04, "rough_electron_barriers_at_the_semiconductors_upper_and_lower_faces_from_the_field_in_its_middle_eV": [4.5, 4.19], "k_mesh": [6, 6, 1], "largest_force_eV_per_angstrom": 0.28, "relaxation_settled": true, "thickest_mixed_layer_angstrom": 0.0, "contact_atoms": 28, "contact_atoms_over_3.6_angstrom_from_the_semiconductors": 19, "structure_from_the_learned_potential": {"lattice_angstrom": [[2.518, 5.035, 0.0], [-5.035, 2.518, 0.0], [1.51, -1.046, 31.587]], "species": ["Ir", "Ir", "Ir", "Ir", "Ir", "Hf", "Hf", "Ir", "C", "C", "C", "C", "C", "C", "C", "C", "C", "C", "C", "C", "C", "C", "C", "C", "C", "C", "C", "C", "C", "C", "C", "C", "C", "C", "C", "C", "C", "C", "C", "C", "C", "C", "C", "C", "C", "C", "C", "C", "C", "C", "C", "C", "C", "C", "C", "C", "C", "C", "C", "C", "C", "C", "C", "C", "C", "C", "C", "C", "C", "C", "C", "C", "C", "C", "C", "C", "C", "C", "C", "C", "C", "C", "C", "C", "C", "C", "C", "C", "C", "C", "C", "C", "C", "C", "C", "C", "C", "C", "C", "C", "C", "C", "C", "C", "Ir", "Ir", "Hf", "Hf", "Ir", "Ir", "Ir", "Ir", "Hf", "Hf", "Ir", "Ir", "Ir", "Ir", "Ir", "Ir", "Hf", "Hf", "Ir", "Ir"], "cartesian_positions_angstrom": [[1.444, 5.385, -12.011], [-2.416, 4.119, -11.997], [-1.151, 6.649, -11.98], [0.148, 2.876, -11.957], [-0.455, 4.815, -10.171], [-1.758, 2.361, -10.068], [-2.97, 5.814, -10.022], [-4.343, 3.429, -9.982], [1.309, 5.312, -9.197], [-1.199, 4.543, -8.028], [-3.814, 4.567, -7.98], [-3.818, 2.988, -7.934], [-1.256, 2.934, -7.944], [1.279, 5.069, -7.874], [-2.491, 4.945, -7.2], [-2.521, 2.609, -7.148], [0.007, 4.958, -7.12], [-0.025, 2.507, -7.137], [0.001, 0.055, -7.097], [-2.496, 6.277, -6.298], [-0.027, 6.308, -6.278], [0.054, 3.746, -6.204], [-0.06, 1.281, -6.18], [-2.522, 3.782, -6.168], [-1.269, 6.294, -5.373], [1.283, 3.764, -5.347], [-1.245, 3.766, -5.318], [-1.29, 1.266, -5.335], [-3.794, 3.791, -5.319], [1.262, 5.033, -4.45], [-3.786, 2.515, -4.455], [-1.246, 5.038, -4.452], [-1.271, 2.517, -4.433], [1.265, 2.519, -4.437], [0.0, 5.036, -3.561], [-2.518, 2.518, -3.561], [-2.518, 5.036, -3.561], [0.0, 0.0, -3.561], [0.0, 2.518, -3.561], [0.0, 6.294, -2.67], [-2.518, 3.777, -2.67], [-2.518, 6.294, -2.67], [0.0, 1.259, -2.67], [0.0, 3.777, -2.67], [1.259, 3.777, -1.78], [-1.259, 1.259, -1.78], [-1.259, 3.777, -1.78], [-1.259, 6.294, -1.78], [-3.777, 3.777, -1.78], [1.259, 5.036, -0.89], [-1.259, 2.518, -0.89], [-1.259, 5.036, -0.89], [-3.777, 2.518, -0.89], [1.259, 2.518, -0.89], [-2.518, 5.036, 0.0], [0.0, 0.0, 0.0], [0.0, 2.518, 0.0], [0.0, 5.036, 0.0], [-2.518, 2.518, 0.0], [-2.518, 6.294, 0.89], [0.0, 1.259, 0.89], [0.0, 3.777, 0.89], [-2.518, 1.259, 0.89], [-2.518, 3.777, 0.89], [-1.259, 3.777, 1.78], [-1.259, 6.294, 1.78], [-3.777, 3.777, 1.78], [1.259, 3.777, 1.78], [-1.259, 1.259, 1.78], [-1.259, 5.036, 2.67], [-3.777, 2.518, 2.67], [1.259, 2.518, 2.67], [1.259, 5.036, 2.67], [-1.259, 2.518, 2.67], [0.0, 2.518, 3.561], [0.0, 5.036, 3.561], [-2.518, 2.518, 3.561], [-2.518, 5.036, 3.561], [0.0, 0.0, 3.561], [-0.006, 3.776, 4.437], [-2.526, 1.259, 4.445], [0.007, 1.248, 4.445], [-2.528, 3.788, 4.449], [-2.519, 6.292, 4.455], [-1.262, 3.806, 5.313], [-1.257, 1.241, 5.301], [1.252, 3.748, 5.336], [-1.264, 6.306, 5.36], [-3.779, 3.772, 5.379], [-1.26, 2.538, 6.12], [1.24, 4.973, 6.196], [-1.257, 5.087, 6.252], [-3.773, 2.521, 6.29], [-3.795, 5.016, 6.286], [-2.413, 2.529, 7.093], [-0.083, 2.511, 7.086], [0.007, 5.028, 7.139], [2.456, 5.017, 7.168], [-2.488, 5.039, 7.226], [-0.451, 1.265, 7.854], [-2.075, 1.295, 7.941], [-0.285, 3.762, 7.973], [-2.12, 3.707, 7.996], [-2.639, 6.307, 8.103], [1.03, 3.697, 9.743], [-2.756, 2.436, 9.768], [-1.477, 5.001, 9.762], [-0.241, 1.159, 9.97], [-0.906, 3.1, 11.701], [-3.353, 4.372, 11.718], [0.351, 5.567, 11.737], [-2.104, 6.822, 11.75], [-1.509, 4.951, 13.75], [-0.25, 1.209, 13.698], [-2.77, 2.444, 13.709], [1.011, 3.711, 13.688], [0.393, 5.599, 15.661], [-3.405, 4.334, 15.666], [-2.144, 6.863, 15.649], [-0.865, 3.07, 15.671], [-1.509, 4.996, 17.597], [-0.244, 1.159, 17.628], [-2.745, 2.458, 17.61], [0.998, 3.697, 17.642]]}, "structure_relaxed_in_r2scan": {"lattice_angstrom": [[2.518, 5.035, 0.0], [-5.035, 2.518, 0.0], [1.587, -0.865, 31.486]], "species": ["Ir", "Ir", "Ir", "Ir", "Ir", "Hf", "Hf", "Ir", "C", "C", "C", "C", "C", "C", "C", "C", "C", "C", "C", "C", "C", "C", "C", "C", "C", "C", "C", "C", "C", "C", "C", "C", "C", "C", "C", "C", "C", "C", "C", "C", "C", "C", "C", "C", "C", "C", "C", "C", "C", "C", "C", "C", "C", "C", "C", "C", "C", "C", "C", "C", "C", "C", "C", "C", "C", "C", "C", "C", "C", "C", "C", "C", "C", "C", "C", "C", "C", "C", "C", "C", "C", "C", "C", "C", "C", "C", "C", "C", "C", "C", "C", "C", "C", "C", "C", "C", "C", "C", "C", "C", "C", "C", "C", "C", "Ir", "Ir", "Hf", "Hf", "Ir", "Ir", "Ir", "Ir", "Hf", "Hf", "Ir", "Ir", "Ir", "Ir", "Ir", "Ir", "Hf", "Hf", "Ir", "Ir"], "cartesian_positions_angstrom": [[1.286, 5.082, -12.008], [-2.506, 3.824, -11.957], [-1.252, 6.343, -11.93], [0.011, 2.571, -11.907], [-0.564, 4.485, -10.061], [-1.939, 2.038, -10.037], [-3.06, 5.604, -10.033], [-4.436, 3.172, -10.034], [1.265, 5.082, -9.184], [-1.202, 4.573, -7.98], [-3.814, 4.574, -7.986], [-3.829, 2.987, -7.97], [-1.226, 2.978, -7.981], [1.264, 5.046, -7.846], [-2.501, 4.94, -7.183], [-2.532, 2.615, -7.179], [0.008, 4.975, -7.105], [-0.002, 2.521, -7.15], [-0.003, 0.068, -7.098], [-2.495, 6.279, -6.299], [-0.017, 6.317, -6.295], [0.055, 3.751, -6.196], [-0.06, 1.295, -6.19], [-2.515, 3.777, -6.174], [-1.257, 6.297, -5.386], [1.29, 3.765, -5.347], [-1.243, 3.769, -5.319], [-1.29, 1.267, -5.336], [-3.791, 3.792, -5.324], [1.259, 5.03, -4.454], [-3.785, 2.518, -4.46], [-1.25, 5.044, -4.458], [-1.267, 2.517, -4.44], [1.266, 2.522, -4.441], [0.0, 5.036, -3.561], [-2.518, 2.518, -3.561], [-2.518, 5.036, -3.561], [0.0, 0.0, -3.561], [0.0, 2.518, -3.561], [0.0, 6.294, -2.67], [-2.518, 3.777, -2.67], [-2.518, 6.294, -2.67], [0.0, 1.259, -2.67], [0.0, 3.777, -2.67], [1.259, 3.777, -1.78], [-1.259, 1.259, -1.78], [-1.259, 3.777, -1.78], [-1.259, 6.294, -1.78], [-3.777, 3.777, -1.78], [1.259, 5.036, -0.89], [-1.259, 2.518, -0.89], [-1.259, 5.036, -0.89], [-3.777, 2.518, -0.89], [1.259, 2.518, -0.89], [-2.518, 5.036, 0.0], [0.0, 0.0, 0.0], [0.0, 2.518, 0.0], [0.0, 5.036, 0.0], [-2.518, 2.518, 0.0], [-2.518, 6.294, 0.89], [0.0, 1.259, 0.89], [0.0, 3.777, 0.89], [-2.518, 1.259, 0.89], [-2.518, 3.777, 0.89], [-1.259, 3.777, 1.78], [-1.259, 6.294, 1.78], [-3.777, 3.777, 1.78], [1.259, 3.777, 1.78], [-1.259, 1.259, 1.78], [-1.259, 5.036, 2.67], [-3.777, 2.518, 2.67], [1.259, 2.518, 2.67], [1.259, 5.036, 2.67], [-1.259, 2.518, 2.67], [0.0, 2.518, 3.561], [0.0, 5.036, 3.561], [-2.518, 2.518, 3.561], [-2.518, 5.036, 3.561], [0.0, 0.0, 3.561], [-0.001, 3.778, 4.441], [-2.518, 1.257, 4.448], [0.007, 1.25, 4.452], [-2.528, 3.788, 4.452], [-2.514, 6.291, 4.458], [-1.262, 3.811, 5.309], [-1.254, 1.248, 5.313], [1.258, 3.75, 5.342], [-1.258, 6.311, 5.362], [-3.776, 3.777, 5.385], [-1.253, 2.548, 6.115], [1.25, 4.977, 6.204], [-1.25, 5.083, 6.251], [-3.768, 2.521, 6.288], [-3.794, 5.024, 6.294], [-2.415, 2.519, 7.08], [-0.087, 2.529, 7.089], [0.018, 5.044, 7.141], [2.466, 5.021, 7.166], [-2.487, 5.043, 7.222], [-0.418, 1.284, 7.869], [-2.077, 1.298, 7.932], [-0.241, 3.778, 7.965], [-2.187, 3.696, 7.991], [-2.588, 6.321, 8.115], [0.98, 3.589, 9.713], [-2.801, 2.305, 9.754], [-1.517, 4.883, 9.763], [-0.286, 1.029, 9.973], [-0.958, 2.99, 11.666], [-3.403, 4.261, 11.705], [0.309, 5.429, 11.74], [-2.135, 6.713, 11.747], [-1.546, 4.841, 13.712], [-0.284, 1.082, 13.658], [-2.794, 2.333, 13.671], [0.972, 3.595, 13.683], [0.349, 5.489, 15.636], [-3.439, 4.211, 15.638], [-2.175, 6.744, 15.602], [-0.903, 2.954, 15.612], [-1.542, 4.849, 17.558], [-0.282, 1.072, 17.57], [-2.795, 2.336, 17.568], [0.975, 3.593, 17.571]]}}], "notes_on_the_results": {"notes": ["the search could add or remove atoms at the chemical potentials given, as if from a reservoir, and the interface energy includes what that gained; had the two crystals been their only source, with pure elements left over, the same cells would give 4.61 J/m², or less if those elements reacted in turn"]}, "run_times": ["structure search with the learned potential PET-MAD (124 atoms): 1,293 s on 16 vCPUs (AMD EPYC).", "r²SCAN relaxation in our DFT code (124 atoms): 182 s on 16 vCPUs (AMD EPYC).", "r²SCAN single point in our DFT code (124 atoms): 499 s on 16 vCPUs (AMD EPYC)."]}